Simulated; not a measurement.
{"formula": "ZnS", "space_group": "P3m1", "property": "Bader charges", "method": {"name": "r²SCAN, with Bader's analysis of the density", "program": "our DFT code", "known_error": "In our tests on over 100 crystals, our DFT code's and VASP's mean charges of an element differed by 0.01 e in the median, and by about 0.3 e at most, in perchlorates, where our DFT code's match a calculation with all the electrons."}, "notes": ["A Bader charge is not an oxidation state: in a salt it's usually smaller, and in an alloy it also counts how the atoms share the space.", "Our own script averages the atoms' charges, and gives any maximum of the density on a bond between two like atoms of a non-metal or metalloid to those atoms.", "The remaining notes are on the crystal's structure and ground state.", "The gap in r²SCAN is typically 20 to 30% too narrow, by our tests."], "structure": {"cell": {"a": 3.81, "c": 74.755}, "sites": [["Zn", "1a", 0, 0, 0], ["Zn", "1a", 0, 0, 0.0834], ["Zn", "1a", 0, 0, 0.1667], ["Zn", "1a", 0, 0, 0.2501], ["Zn", "1a", 0, 0, 0.3751], ["Zn", "1a", 0, 0, 0.5001], ["Zn", "1a", 0, 0, 0.6251], ["Zn", "1a", 0, 0, 0.7501], ["Zn", "1a", 0, 0, 0.8751], ["Zn", "1b", "1/3", "2/3", 0.0417], ["Zn", "1b", "1/3", "2/3", 0.2084], ["Zn", "1b", "1/3", "2/3", 0.3334], ["Zn", "1b", "1/3", "2/3", 0.4168], ["Zn", "1b", "1/3", "2/3", 0.5834], ["Zn", "1b", "1/3", "2/3", 0.6668], ["Zn", "1b", "1/3", "2/3", 0.8334], ["Zn", "1b", "1/3", "2/3", 0.9168], ["Zn", "1c", "2/3", "1/3", 0.1251], ["Zn", "1c", "2/3", "1/3", 0.2917], ["Zn", "1c", "2/3", "1/3", 0.4584], ["Zn", "1c", "2/3", "1/3", 0.5418], ["Zn", "1c", "2/3", "1/3", 0.7084], ["Zn", "1c", "2/3", "1/3", 0.7918], ["Zn", "1c", "2/3", "1/3", 0.9584], ["S", "1a", 0, 0, 0.0312], ["S", "1a", 0, 0, 0.1146], ["S", "1a", 0, 0, 0.198], ["S", "1a", 0, 0, 0.2813], ["S", "1a", 0, 0, 0.4063], ["S", "1a", 0, 0, 0.5313], ["S", "1a", 0, 0, 0.6563], ["S", "1a", 0, 0, 0.7813], ["S", "1a", 0, 0, 0.9063], ["S", "1b", "1/3", "2/3", 0.073], ["S", "1b", "1/3", "2/3", 0.2397], ["S", "1b", "1/3", "2/3", 0.3646], ["S", "1b", "1/3", "2/3", 0.448], ["S", "1b", "1/3", "2/3", 0.6146], ["S", "1b", "1/3", "2/3", 0.698], ["S", "1b", "1/3", "2/3", 0.8646], ["S", "1b", "1/3", "2/3", 0.948], ["S", "1c", "2/3", "1/3", 0.1563], ["S", "1c", "2/3", "1/3", 0.323], ["S", "1c", "2/3", "1/3", 0.4896], ["S", "1c", "2/3", "1/3", 0.573], ["S", "1c", "2/3", "1/3", 0.7396], ["S", "1c", "2/3", "1/3", 0.823], ["S", "1c", "2/3", "1/3", 0.9896]], "relaxed_in": "r²SCAN", "starting_structure": "a calculated one from the Materials Project"}, "values": {"mean_charges_e": {"Zn": 0.97, "S": -0.97}, "mean_basin_volumes_Å3": {"Zn": 13.1, "S": 26.0}}, "ground_state": {"method": "r²SCAN", "program": "our DFT code", "energy_above_hull_meV_per_atom": 0, "magnetic_order": "none"}, "run_times": {"this_property": ["Our DFT code, r²SCAN single point with Bader charges (48 atoms, 100 k-points): 1.8 min on 16 vCPUs (Intel Xeon)."]}}